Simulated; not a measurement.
{"formula": "SrAgInF6", "space_group": "P4_2nm", "property": "effective masses", "method": {"name": "r²SCAN without spin–orbit coupling or phonons, as the bare bands' conductivity masses, averaged over each edge's carriers at 300 K", "program": "The DFT code and BoltzTraP2 26.3.1", "known_error": "We have no test on bands as narrow as its holes', whose masses depend strongly on the functional, and whose real carriers often hop as small polarons, while in our tests the electrons' masses of 12 semiconductors were 8% off HSE06's."}, "notes": ["A carrier's mass is the harmonic mean over directions.", "The distance to the next band is the least at one k-point, among the states within 0.1 eV of the edge.", "Spin–orbit coupling on its heavy atoms can change the masses markedly.", "Spin–orbit coupling splits a degenerate valence top, and can make the holes' density-of-states mass lighter.", "Values are capped at 50 mₑ. A heavier mass is only rough, and the interpolation's noise can make it far too light.", "The remaining notes are on the crystal's structure and ground state.", "r²SCAN puts Cu's and Ag's filled d levels too high, so such a compound's gap is typically 1 to 2 eV too narrow, and can close."], "structure": {"cell": {"a": 5.316, "c": 10.843}, "sites": [["Ag", "2a", 0, 0, 0], ["Sr", "2a", 0, 0, 0.3296], ["In", "2a", 0, 0, 0.6644], ["F", "4c", 0.1816, 0.1816, 0.518], ["F", "4c", 0.1846, 0.1846, 0.8078], ["F", "4c", 0.2235, 0.2235, 0.1696]], "relaxed_in": "r²SCAN", "starting_structure": "a calculated one from the Alexandria database"}, "values": {"electron_mass_mₑ": 0.55, "electron_masses_by_direction_mₑ": {"in the ab plane": 0.56, "along c": 0.53}, "electron_density_of_states_mass_mₑ": 0.55, "effective_density_of_conduction_states_at_300_K_per_cm3": 1e+19, "conduction_bottom_at": "Γ", "distance_to_the_next_conduction_band_eV": 1.17, "hole_mass_mₑ": 5.6, "hole_masses_by_direction_mₑ": {"in the ab plane": 3.7, "along c": "over 50"}, "hole_density_of_states_mass_mₑ": 24, "effective_density_of_valence_states_at_300_K_per_cm3": 2.9e+21, "valence_top_at": "X", "distance_to_the_next_valence_band_eV": 0.0}, "ground_state": {"method": "r²SCAN", "program": "dft", "energy_above_hull_meV_per_atom": 66, "magnetic_order": "none"}, "notes_on_the_results": {"notes": ["Holes, whose edge lies at X: 3.74 mₑ in the ab plane and 2000 along c, with a harmonic mean of 5.60. Their density-of-states mass, with all bands and valleys, is 23.8 mₑ. Two bands meet at the edge."]}, "run_times": {"this_property": ["r²SCAN single point with band energies, 2 runs (18 atoms, 36 k-points): 16 s (bands at 1 k-point) and 28 s (bands at 30 k-points) on 4 vCPUs (AMD EPYC).", "r²SCAN single point with band energies, 4 runs (18 atoms, 36 k-points): from 18 s (bands at 170 k-points) to 37 s (bands at 320 k-points) on 16 vCPUs (AMD EPYC), summing to 2.0 min.", "BoltzTraP2, band interpolation and Boltzmann transport (18 atoms, 5 bands, 417 irreducible k-points): 5 s on 4 vCPUs (AMD EPYC).", "Together these used 36 vCPU-minutes."]}}